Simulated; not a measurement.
{"formula": "K6U5V2O23", "space_group": "P2_1/c", "property": "refractive index and optical absorption", "method": {"name": "r²SCAN by independent particles, moved to HSE06's gap, without excitons, local fields, phonons or spin–orbit coupling", "program": "dft", "known_error": "In our tests on 54 crystals with direct gaps over 1.2 eV, it missed the refractive index measured below the gap by 3% on average, while Abbe numbers were about a quarter too high, and absorption near the edge was often only half the measured."}, "notes": ["The onsets share the error of HSE06's gap.", "The remaining notes are on the crystal's structure and ground state.", "Where empty 5f levels set the gap, that in r²SCAN can be far narrower than a hybrid functional's, and we haven't tested it against measurement.", "With spin–orbit coupling a gap in r²SCAN is usually too narrow, so it needn't be nearer the real one than the gap without."], "caution": "Some of these results are doubtful; see the notes after them.", "structure": {"cell": {"a": 6.925, "b": 24.892, "c": 7.17, "beta": 99.08}, "sites": [["K", "4e", 0.2844, 0.2035, 0.7264], ["K", "4e", 0.3678, 0.1134, 0.2304], ["K", "4e", 0.454, 0.0386, 0.7342], ["U", "2a", 0, 0, 0], ["U", "4e", 0.0923, 0.5816, 0.0147], ["U", "4e", 0.1555, 0.6425, 0.5293], ["V", "4e", 0.2865, 0.7032, 0.0468], ["O", "2c", 0, 0, 0.5], ["O", "4e", 0.0618, 0.5712, 0.3266], ["O", "4e", 0.0978, 0.5679, 0.7], ["O", "4e", 0.103, 0.1608, 0.9982], ["O", "4e", 0.1617, 0.1071, 0.5348], ["O", "4e", 0.191, 0.7342, 0.5386], ["O", "4e", 0.1898, 0.664, 0.8522], ["O", "4e", 0.21, 0.6623, 0.218], ["O", "4e", 0.2595, 0.0215, 0.0258], ["O", "4e", 0.351, 0.5592, 0.0611], ["O", "4e", 0.4196, 0.6285, 0.5698], ["O", "4e", 0.4712, 0.2069, 0.4245]], "relaxed_in": "r²SCAN", "starting_structure": "a measured one from the Crystallography Open Database"}, "values": {"refractive_index_at_long_wavelengths": 1.89, "electronic_permittivity": 3.56, "refractive_index_at_589_nm": 1.94, "refractive_index_at_589_nm_by_polarisation": {"along c": 1.89, "perpendicular to the bc plane": 1.95, "along b": 1.97}, "birefringence_at_long_wavelengths": 0.085, "birefringence_at_589_nm": 0.089, "abbe_number": 23, "onset_of_direct_absorption_at_1_per_μm_eV": 3.83, "onset_above_band_gap_eV": 0.05, "onset_of_direct_absorption_at_10_per_μm_eV": 4.52, "direct_absorption_at_589_nm_per_μm": 0, "efficiency_of_an_ideal_solar_cell_0.5_μm_thick_by_direct_absorption_percent": 0.2}, "ground_state": {"method": "r²SCAN", "program": "dft", "energy_above_hull_meV_per_atom": 0, "magnetic_order": "none"}, "notes_on_the_results": {"notes": ["Every transition is moved up by 1.66 eV, which makes the least direct gap 3.79 eV, as in HSE06. That is also its band gap, to within 0.02 eV.", "The transition across r²SCAN's least direct gap, at Γ, is weak: its Kane energy 2|p|²/m is 0.04 eV, as a mean over polarisations. Several states lie at each end, and the Kane energy is summed over those at one end. The first transition at that point whose mean Kane energy is 1 eV or more lies 0.97 eV higher.", "Some polarisation reaches 1 per μm at 3.81 eV, and at 4.52 eV all of them do, a spread of 0.70 eV. The first polarisation lies along b and the last perpendicular to the bc plane, 90° apart.", "Up to 11 eV, the mean ε₂, smoothed by 0.1 eV, has peaks of 3.9 at 4.9 eV, 2.5 at 6.6 eV and 3.1 at 8.7 eV.", "With an empty 5f shell, the real absorption can begin far under HSE06's gap. UO₃'s begins about 1 eV under it (Wei et al., Chem. Sci. 16, 6744, 2025), and uranyl salts absorb from 2.5 eV (Skrodzki et al., Sci. Rep. 8, 11629, 2018), though our HSE06 gives UO₂F₂ a gap of 5.0 eV. If p, d or f levels of uranium form a band edge, spin–orbit coupling mixes them, which can brighten a weak or forbidden transition, though not one that parity forbids, and can shrink the spread between polarisations. r²SCAN misplaces the f levels of uranium, so the transitions from or to them are unreliable.", "Spin–orbit coupling, which is left out, narrows the band gap by 0.37 eV, and may move the onsets by as much.", "A uranyl group also absorbs light from about 2.5 eV (Skrodzki et al., 2018, Sci. Rep. 8, 11629), by an excitation within the group, which a band gap leaves out.", "The remaining notes are on the crystal's structure and ground state.", "The ground state's band edges weren't searched for again with spin–orbit coupling, so its gap with that may be too wide."]}, "run_times": {"this_property": ["HSE06 single point with band energies (72 atoms, 6 k-points, bands at 6 k-points): 19 min on 32 vCPUs (Intel Xeon).", "r²SCAN single point with independent-particle optics (72 atoms, 16 k-points, 672 bands, k·p interpolation between the k-points): 5.1 min on 16 vCPUs (Intel Xeon).", "r²SCAN single point with independent-particle optics (72 atoms, 16 k-points, 1 k-point for the optics, 247 empty bands): 4.1 min on 16 vCPUs (Intel Xeon).", "Together these used 13 vCPU-hours."]}}